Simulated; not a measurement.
{"formula": "K3Pb2PaTe6", "space_group": "C2/m", "property": "relaxed structure and formation energy", "method": {"name": "r²SCAN+rVV10", "program": "dft", "known_error": "On compounds of Pa to Cm in our tests, with or without rVV10, it missed over 50 measured formation enthalpies by 0.07 to 0.08 eV per atom and 147 volumes by 2.2% on average. Its competing phases and elements may have used any of our builds. Put on one zero, their energies agreed within 0.13 meV per atom in nine of ten, but about one magnetic run in fifty ended in another state."}, "notes": ["A learned potential took the relaxation's first steps, and DFT finished it. No distortion of lower symmetry was looked for, except any that an order of spins or orbitals brings, so the crystal may be unstable against one.", "The values with spin–orbit coupling rest on a further run, with no atom moved. All the others leave it out. With Pa to Cm we haven't tested the coupling's effect on the formation energy against measurement, and it can differ much between functionals and between programs.", "The hull is built from a list of measured and predicted phases of these elements, in the same method. Most of those were relaxed by a learned potential and then loosely by DFT, which in a few left the potential's cell as it was.", "In our tests the cohesive energies of Th to Cm missed by up to 1 eV per atom.", "Without spin–orbit coupling, which lowers free atoms of Tl, Pb, Bi and Po, the cohesive energy is too high.", "A label such as K1 counts that element's sites, in the structure's order.", "The formation energy is relative to bcc K, fcc Pb, tetragonal Pa and trigonal Te.", "Our list of phases has no other structure of this formula, so none was compared.", "Few compounds of Pa have been made, so a missing competing phase is likelier than usual.", "Protactinium has no stable isotope, so this crystal is radioactive.", "Without spin–orbit coupling, the gap in r²SCAN+rVV10 of a compound of Pb, Bi or Po can be far wider than the real one, as it is in PbTe and Bi₂Te₃.", "With spin–orbit coupling a gap in r²SCAN+rVV10 is usually too narrow, so it needn't be nearer the real one than the gap without."], "structure": {"cell": {"a": 8.007, "b": 13.85, "c": 8.409, "beta": 108.46}, "sites": [["K", "2a", 0, 0, 0], ["K", "4g", 0, 0.3244, 0], ["Pb", "4h", 0, 0.1648, 0.5], ["Pa", "2d", 0, 0.5, 0.5], ["Te", "4i", 0.2621, 0, 0.7169], ["Te", "8j", 0.2268, 0.3439, 0.7135]], "relaxed_in": "r²SCAN+rVV10", "before_relaxation": {"source": "a calculated one from the Alexandria database", "space_group": "C2/m", "cell": {"a": 8.093, "b": 14.011, "c": 8.545, "beta": 108.45}, "sites": [["K", "2a", 0, 0, 0], ["K", "4g", 0, 0.3257, 0], ["Pb", "4h", 0, 0.1652, 0.5], ["Pa", "2d", 0, 0.5, 0.5], ["Te", "4i", 0.2619, 0, 0.7123], ["Te", "8j", 0.2253, 0.3446, 0.7106]]}}, "values": {"formation_energy_eV_per_atom": -1.017, "energy_above_hull_meV_per_atom": 0, "cohesive_energy_eV_per_atom": 3.59, "band_gap_eV": 1.31, "gap_is_direct": true, "least_direct_gap_eV": 1.31, "density_g_per_cm3": 5.74, "volume_Å3_per_atom": 36.86, "magnetic_order": "none", "formation_energy_with_spin_orbit_eV_per_atom": -0.991, "band_gap_with_spin_orbit_eV": 1.12, "least_direct_gap_with_spin_orbit_eV": 1.13, "dimensions_of_bonding": 3, "is_polar": false, "nearest_neighbours_Å": {"Pa–Te": 3.02, "Pb–Te": 3.24, "K–Te": 3.45}, "neighbours": {"K1": "6 Te (4 at 3.45 and 2 at 3.64 Å) [KTe₆ octahedron, angles 78 to 102°]", "K2": "6 Te (2 at 3.46, 2 at 3.51 and 2 at 3.56 Å) [KTe₆ octahedron, angles 76 to 100°]", "Pb": "6 Te (4 at 3.24 and 2 at 3.26 Å) [PbTe₆ octahedron, angles 81 to 95°]", "Pa": "6 Te (4 at 3.02 and 2 at 3.03 Å) [PaTe₆ octahedron]", "Te1": "1 Pa at 3.03 Å, 2 Pb at 3.24 Å and 3 K (2 at 3.51 and 1 at 3.64 Å)", "Te2": "1 Pa at 3.02 Å, 2 Pb at 3.24 and 3.26 Å and 3 K (1 at 3.45, 1 at 3.46 and 1 at 3.56 Å)"}, "lowest_mixture_of_other_formulas": [{"formula": "K3PaTe4", "space_group": "P2/c", "share_of_atoms": 0.667, "formation_energy_eV_per_atom": -1.236, "structure_is_by_analogy": true}, {"formula": "PbTe", "space_group": "Fm-3m", "share_of_atoms": 0.333, "formation_energy_eV_per_atom": -0.489, "structure_is_from": "the Materials Project"}], "energy_above_that_mixture_meV_per_atom": -30}, "notes_on_the_results": {"notes": ["Through its 6 Te, Pb shares edges with 3 Pb and 3 Pa. Through its 6 Te, Pa shares edges with 6 Pb. That count leaves out K.", "The relaxed crystal is itself among the listed phases, one from Alexandria.", "No moments survive from a start with parallel spins.", "The band gap is direct, at the zone-boundary point k = (0.5, 0.5, 0). The valence bands are as high at a point near k = (0.03, 0, 0.27), to within 0.01 eV. The conduction bands are as low at the zone-boundary point k = (0, 1, 0.5), to within 0.01 eV. Here k is in the reciprocal axes of the conventional cell."]}, "run_times": {"relaxation_and_ground_state": ["The learned potential PET-MAD, first guess at the structure, which DFT may not use (12 atoms): 14 s on 4 vCPUs (Intel Xeon).", "r²SCAN+rVV10 single point, 2 runs (12 atoms): 18 s (16 k-points) and 31 s (3×3×3 k-mesh, spin-polarised) on 4 vCPUs (Intel Xeon).", "r²SCAN+rVV10 relaxation, 2 runs (12 atoms): 12 s (3×3×3 k-mesh, 6 steps) and 24 s (100 k-points, 2 steps) on 16 vCPUs (Intel Xeon).", "r²SCAN+rVV10 single point with band energies, 2 runs (12 atoms, 3×3×3 k-mesh): 19 s (bands at 82 k-points) and 25 s (bands at 84 k-points) on 16 vCPUs (Intel Xeon).", "r²SCAN+rVV10 single point with band energies (12 atoms, 3×3×3 k-mesh, bands at 11 k-points): 28 s on 4 vCPUs (Intel Xeon).", "r²SCAN+rVV10+SOC single point with band energies, 2 runs (12 atoms, 16 k-points): 23 s (bands at 10 k-points) and 32 s (with a search for the band edges over many further k-points) on 16 vCPUs (Intel Xeon).", "Together these used 42 vCPU-minutes."]}}